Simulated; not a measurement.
{"formula": "C4H5AgN4S2", "space_group": "P-1", "property": "band gap", "method": {"name": "HSE06, without phonons or spin–orbit coupling, but for the values that name the coupling", "program": "dft"}, "notes": ["HSE06's band edges were sought on its k-mesh, at points where the ground state's bands lie at or near their edges, and where its own levels pointed to a narrower gap. So a place that symmetry doesn't fix is usually taken from those bands, and is only rough.", "Coordinates of k are in the reciprocal axes of the conventional cell."], "caution": "The crystal's structure or ground state is in some doubt; see the notes after the results.", "values": {"band_gap_eV": 4.13, "gap_type": "indirect, but nearly direct", "valence_top_at": "near k = (0.48, 0.56, 0.2)", "conduction_bottom_at": "near k = (0.52, 0.25, −0.37)", "least_direct_gap_eV": 4.14, "least_direct_gap_at": "near k = (0.53, 0.41, −0.24)", "band_gap_with_spin_orbit_eV": 4.12}, "structure": {"cell": {"a": 7.574, "b": 7.357, "c": 7.813, "alpha": 80.87, "beta": 83.92, "gamma": 65.53}, "sites": [["Ag", "2i", 0.0693, 0.4032, 0.3428], ["C", "2i", 0.1867, 0.7992, 0.3857], ["C", "2i", 0.2102, 0.9771, 0.0893], ["C", "2i", 0.2555, 0.4715, 0.9644], ["C", "2i", 0.4505, 0.8555, 0.3256], ["N", "2i", 0.1803, 0.549, 0.8321], ["N", "2i", 0.2805, 0.8819, 0.2602], ["N", "2i", 0.3077, 0.7244, 0.5165], ["N", "2i", 0.471, 0.7597, 0.4823], ["H", "2i", 0.0683, 0.1005, 0.1019], ["H", "2i", 0.2024, 0.8659, 0.0169], ["H", "2i", 0.2807, 0.6555, 0.6354], ["H", "2i", 0.3118, 1.0373, 0.0235], ["H", "2i", 0.4468, 0.0903, 0.7445], ["S", "2i", 0.0369, 0.199, 0.626], ["S", "2i", 0.3646, 0.3664, 0.1462]], "relaxed_in": "r²SCAN+rVV10", "starting_structure": "a measured one from the Crystallography Open Database"}, "ground_state": {"method": "r²SCAN+rVV10", "program": "dft", "energy_above_hull_meV_per_atom": 205, "band_gap_eV": 3.29, "magnetic_order": "none"}, "notes_on_the_results": {"notes": ["At their nearest, the two edges' k-points lie 0.21 Å⁻¹ apart.", "The gap with spin–orbit coupling is HSE06's, less the 0.01 eV that the coupling takes from the gap in r²SCAN on this structure.", "The remaining notes are on the crystal's structure and ground state.", "The crystal's relaxation moved far from the starting structure.", "Its volume ends 8% smaller and its cell's c ends 7% shorter than in the measured structure from which it began. The calculation leaves out thermal and zero-point expansion."], "on_the_method": {"known_error": "In our tests on crystals other than halides to which it gave 4 to 6 eV, HSE06 missed 14 measured band gaps by 0.4 eV on average, nearly always too narrow, and 28 edges of absorption by as much, either way."}}, "run_times": {"this_property": ["HSE06 single point with band energies (32 atoms, 18 k-points, bands at 9 k-points): 41 s on 16 vCPUs (AMD EPYC).", "r²SCAN single point, 2 runs (32 atoms): 6 s (3×3×3 k-mesh) and 14 s (120 k-points) on 16 vCPUs (AMD EPYC).", "r²SCAN single point with band energies, 3 runs (32 atoms, 3×3×3 k-mesh): from 9 s (bands at 30 k-points) to 18 s (bands at 126 k-points) on 16 vCPUs (AMD EPYC), summing to 41 s.", "r²SCAN+SOC single point with band energies (32 atoms, 3×3×3 k-mesh, with a search for the band edges over many further k-points): 17 s on 16 vCPUs (AMD EPYC).", "Together these used 32 vCPU-minutes.", "Of these, the runs added for a study of the band edges with spin–orbit coupling (methods run: r²SCAN, r²SCAN+SOC) used 21 vCPU-minutes.", "A calculation may also rest on runs that weren't added for it."]}}